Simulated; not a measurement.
{"formula": "ThZn4", "space_group": "I4/mmm", "property": "relaxed structure and formation energy", "method": {"name": "r²SCAN", "program": "our DFT code", "known_error": "On alloys and other crystals with few anions or none in our tests, it missed measured formation enthalpies by 0.05 eV per atom and volumes by 1.5% on average. Its competing phases and elements may have used one too. Put on one zero, their energies agreed within 0.13 meV per atom in nine of ten, but about one magnetic run in fifty ended in another state."}, "notes": ["A learned potential took the relaxation's first steps, and DFT finished it. No distortion of lower symmetry was looked for, except any that an order of spins or orbitals brings, so the crystal may be unstable against one.", "The values with spin–orbit coupling rest on a further run, with no atom moved. All the others leave it out. In our tests on ThN and ThTe, the coupling raised the formation energy by 0.01 eV per atom in our DFT code, but by 0.06 and 0.03 in VASP.", "The hull is built from a list of measured and predicted phases of these elements, in the same method. Most of those were relaxed by a learned potential and then loosely by DFT, which in a few left the potential's cell as it was.", "In our tests the cohesive energies of Th to Cm missed by up to 1 eV per atom.", "The states at the Fermi level are averaged over about 0.1 eV.", "A label such as Zn1 counts that element's sites, in the structure's order.", "The formation energy is relative to fcc Th and hcp Zn.", "Thorium has no stable isotope, so this crystal is radioactive."], "values": {"formation_energy_eV_per_atom": -0.335, "energy_above_hull_meV_per_atom": 0, "cohesive_energy_eV_per_atom": 2.7, "band_gap_eV": 0.0, "states_at_fermi_level_per_eV_per_atom": 0.43, "unenhanced_sommerfeld_coefficient_mJ_per_K2_per_mol_of_atoms": 1.0, "density_g_per_cm3": 8.87, "volume_Å3_per_atom": 18.48, "magnetic_order": "none", "formation_energy_with_spin_orbit_eV_per_atom": -0.339, "band_gap_with_spin_orbit_eV": 0.0, "states_at_fermi_level_with_spin_orbit_per_eV_per_atom": 0.41, "dimensions_of_bonding": 3, "is_polar": false, "nearest_neighbours_Å": {"Zn–Zn": 2.42, "Th–Zn": 3.24}, "neighbours": {"Th": "16 Zn (8 at 3.24 and 8 at 3.32 Å)", "Zn1": "8 Zn (4 at 2.51 and 4 at 3.01 Å) and 4 Th at 3.32 Å [distorted cuboctahedron]", "Zn2": "5 Zn (1 at 2.42 and 4 at 2.51 Å) and 4 Th at 3.24 Å"}, "lowest_mixture_of_other_formulas": [{"formula": "Th3Zn11", "space_group": "Immm", "share_of_atoms": 0.869, "formation_energy_eV_per_atom": -0.303, "structure_is_by_analogy": true}, {"formula": "Th2Zn17", "space_group": "R-3m", "share_of_atoms": 0.131, "formation_energy_eV_per_atom": -0.26, "structure_is_from": "the Materials Project"}], "energy_above_that_mixture_meV_per_atom": -38}, "measured": ["Measured at an unlisted temperature: a = 4.273 Å and c = 10.359 Å (Transactions of the Metallurgical Society of AIME 221, 573, 1961; COD 1539781). The relaxed volume is 2.3% smaller. In the measured cell, the relaxed fractional coordinates put every atom within 0.02 Å of its measured place.", "The measured melting point is 1368 K, with its vapour confined, by thermal analysis (Chiotti and Gill, “Phase Diagram and Thermodynamic Properties of the Thorium-Zinc System”).", "Measured: volume 18.87 Å³/atom (diffraction).", "Measured: volume 18.91 Å³/atom (diffraction)."], "structure": {"cell": {"a": 4.255, "c": 10.206}, "sites": [["Th", "2a", 0, 0, 0], ["Zn", "4d", 0, 0.5, 0.25], ["Zn", "4e", 0, 0, 0.3813]], "relaxed_in": "r²SCAN", "before_relaxation": {"source": "a measured one from the Crystallography Open Database", "space_group": "I4/mmm", "cell": {"a": 4.273, "c": 10.359}, "sites": [["Th", "2a", 0, 0, 0], ["Zn", "4d", 0, 0.5, 0.25], ["Zn", "4e", 0, 0, 0.38]]}}, "notes_on_the_results": {"notes": ["No other structure of this formula was found to lie lower.", "The relaxed crystal is itself among the listed phases, one from the Materials Project, and the Materials Project or the COD lists a sample in its space group.", "No lower state came from starting with parallel or opposed spins."]}, "run_times": {"relaxation_and_ground_state": ["Our DFT code, r²SCAN single point, 11 runs: from 3 s (5 atoms, 400 k-points, light settings) to 14 s (10 atoms, 216 k-points, spin-polarised, light settings) on 4 vCPUs (AMD EPYC), summing to 67 s.", "Our DFT code, r²SCAN single point (10 atoms, 256 k-points, spin-polarised, light settings): 7 s on 16 vCPUs (AMD EPYC).", "Our DFT code, r²SCAN relaxation, 2 runs (5 atoms, 4 steps): 5 s (400 k-points) and 8 s (972 k-points) on 4 vCPUs (AMD EPYC).", "Our DFT code, r²SCAN single point with band energies (5 atoms, 512 k-points, bands at 210 k-points): 7 s on 4 vCPUs (AMD EPYC).", "Our DFT code, r²SCAN single point with density of states (5 atoms, 243 k-points, 1,944-point k-mesh for the density of states): 6 s on 4 vCPUs (AMD EPYC).", "Our DFT code, r²SCAN+SOC single point with density of states (5 atoms, 243 k-points, 1,944-point k-mesh for the density of states): 9 s on 16 vCPUs (AMD EPYC).", "Together these used 10 vCPU-minutes."]}}